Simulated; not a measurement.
{"formula": "ZrGaSi", "space_group": "Cmcm", "property": "plasma frequency and Fermi velocity", "method": {"name": "r²SCAN", "program": "The DFT code and BoltzTraP2 26.3.1", "known_error": "In our tests on 28 metals, its plasma frequencies missed the measured ones by 13% in the median and were mostly too high, most of all in the magnets Fe and FeSn, at 1.7 and 2.6 times the measured."}, "notes": ["BoltzTraP2 interpolated the bands from 335 irreducible k-points. The sums over the Fermi surface are at 300 K, without spin–orbit coupling. The plasma frequency is Drude's, unscreened. All electrons are taken to have one mean free path λ, which isn't calculated. Correlations that make electrons heavier are left out."], "structure": {"cell": {"a": 3.815, "b": 14.714, "c": 3.729}, "sites": [["Zr", "4c", 0, 0.0954, 0.25], ["Ga", "4c", 0, 0.7512, 0.25], ["Si", "4c", 0, 0.443, 0.25]], "relaxed_in": "r²SCAN", "starting_structure": "a calculated one from the Alexandria database"}, "values": {"plasma_frequency_eV": 4.78, "rms_fermi_velocity_1e5_m_per_s": 6.16, "resistivity_times_mean_free_path_1e-16_ohm_m2": 14.5, "lowest_plasma_frequency_eV": 3.84, "highest_plasma_frequency_eV": 5.21, "resistivity_times_mean_free_path_along_best_axis_1e-16_ohm_m2": 11.9, "resistivity_times_mean_free_path_along_worst_axis_1e-16_ohm_m2": 19.8}, "ground_state": {"method": "r²SCAN", "program": "dft", "energy_above_hull_meV_per_atom": 51, "magnetic_order": "none"}, "notes_on_the_results": {"notes": ["The plasma frequency is 5.21 eV along a, 5.15 along c and 3.84 along b, with a root mean square of 4.78. On their own k-mesh, these sums have 0.40 states per eV and atom at the Fermi level.", "The resistivity times λ is 11.9 × 10⁻¹⁶ Ω m² along c, 13.7 along a and 19.8 along b, with a harmonic mean of 14.5."]}, "run_times": {"this_property": ["r²SCAN single point with band energies (6 atoms, 448 k-points, bands at 132 k-points): 9 s on 4 vCPUs (AMD EPYC).", "r²SCAN single point with band energies, 2 runs (6 atoms, 448 k-points): 6 s (bands at 335 k-points) and 8 s (bands at 320 k-points) on 16 vCPUs (AMD EPYC).", "BoltzTraP2, band interpolation and Boltzmann transport, 2 runs (6 atoms, 4 bands): 7 s (132 irreducible k-points) and 8 s (335 irreducible k-points) on 4 vCPUs (AMD EPYC).", "Together these used 5.3 vCPU-minutes."]}}